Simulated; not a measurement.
{"formula": "Zn2TiO4", "space_group": "Imma", "property": "elastic stiffness", "method": {"name": "r²SCAN, from the stresses under strains of about 1% with the atoms relaxed, at 0 K", "program": "dft", "known_error": "In our tests of r²SCAN on semiconductors and insulators without moments, the bulk modulus was typically 6% from the measured one (167 crystals), and the shear modulus 4%, mostly too high (57)."}, "notes": ["The constants are the independent ones, in Voigt's notation, with x along a and y in the plane of a and b.", "The first three moduli are a polycrystal's, as Hill's means of Reuss's and Voigt's bounds, and they give the sound speeds and the Debye temperature. The hydrostatic bulk modulus is a single crystal's, in the limit of zero pressure. The minimum conductivity is Cahill's estimate of what vibrations alone would carry in the same solid fully disordered, at high temperature, and isn't the crystal's.", "An elastically stable crystal can still have unstable vibrations.", "The remaining notes are on the crystal's structure and ground state.", "The gap in r²SCAN is typically 20 to 30% too narrow, by our tests."], "caution": "The crystal's structure or ground state is in some doubt; see the notes after the results.", "values": {"bulk_modulus_GPa": 177, "shear_modulus_GPa": 65.2, "young_modulus_GPa": 174, "poisson_ratio": 0.34, "elastically_stable": true, "elastic_constants_GPa": {"C11": 258, "C12": 99.2, "C13": 151, "C22": 343, "C23": 135, "C33": 227, "C44": 84.5, "C55": 79.7, "C66": 39.2}, "density_g_per_cm3": 5.34, "hydrostatic_bulk_modulus_GPa": 176, "bulk_modulus_bounds_GPa": [176, 178], "shear_modulus_bounds_GPa": [60.2, 70.2], "universal_anisotropy_index": 0.85, "bulk_over_shear_modulus": 2.71, "young_moduli_along_x_y_z_GPa": [158, 262, 120], "linear_compressibilities_along_x_y_z_per_TPa": [2.04, 1.47, 2.18], "longitudinal_sound_speed_km_per_s": 7.03, "transverse_sound_speed_km_per_s": 3.5, "mean_sound_speed_km_per_s": 3.92, "debye_temperature_K": 529, "minimum_lattice_thermal_conductivity_W_per_m_K": 1.6}, "measured": ["Measured on Zn2TiO4 (alloy, Fd-3m): bulk modulus 162 GPa (synchrotron XRD in a diamond-anvil cell).", "Measured on Zn2TiO4 (spinel, Fd-3m): density 5.295 g/cm³ (X-ray density).", "Measured on Zn2TiO4 (spinel, Fd-3m): density 5.12 g/cm³."], "structure": {"cell": {"a": 5.883, "b": 5.96, "c": 8.612}, "sites": [["Zn", "4c", 0.25, 0.25, 0.25], ["Zn", "4e", 0, 0.25, 0.6388], ["Ti", "4a", 0, 0, 0], ["O", "8h", 0, 0.0131, 0.2255], ["O", "8i", 0.2246, 0.25, 0.997]], "relaxed_in": "r²SCAN", "starting_structure": "a calculated one from the Materials Project"}, "ground_state": {"method": "r²SCAN", "program": "dft", "energy_above_hull_meV_per_atom": 31, "magnetic_order": "none"}, "notes_on_the_results": {"notes": ["The remaining notes are on the crystal's structure and ground state.", "Another structure of this formula, a measured one (COD 1544334) in space group P4_322, lies 19 meV per atom below the crystal."]}, "run_times": {"this_property": ["r²SCAN relaxation in a fixed cell for the elastic constants, 7 runs (14 atoms, 5×5×5 k-mesh): from 6 s (2 steps) to 14 s (4 steps) on 16 vCPUs (AMD EPYC), summing to 85 s."]}}